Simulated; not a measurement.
{"formula": "Li4Ba3Si2N6", "space_group": "C2/m", "property": "orbital make-up of the electronic states", "method": {"name": "r²SCAN, with Löwdin's projections of the states", "program": "our DFT code", "known_error": "In our tests on 61 crystals, our DFT code and VASP agreed within 0.05 eV on a centre and 1 point on a share nine times in ten, but another choice of orbitals often changes a share by 10 to 60% of itself, and typically moves a centre by 0.1 eV, or by 0.3 for an early metal's d and 0.7 for a metal's p."}, "notes": ["Our DFT code projects the states on free atoms' orbitals, made orthogonal by Löwdin's method, and our own script averages over energy, so counts and shares are approximate.", "A shell's centre is the mean energy of the middle 80% of its filled states, over all its element's atoms, and its marks are the means around their 10% and 90% points. Its count includes its share of the bonds, so a formally empty shell has one too.", "What a shell has below the lowest energy that is counted, as in the 2s bands of N, O and F, is left out, so its count can be short.", "Energies are from the valence-band top, and states are counted down to −12 eV, or −17 for Ba 5p. A shell may have gaps between its marks, so its centre is a mean and needn't be a level. Weight in a distant band can pull a mark far out, and the centre too.", "The shares of the highest filled and the lowest empty state are means over any states that are degenerate with them. Those within 0.3 eV can differ, since a flatter band nearby can outweigh that state.", "The rest of the states lies in shells that aren't named, such as most elements' outer s, or in no orbital, as between the atoms. Most metals' empty p shells aren't projected on, so their neighbours' counts and shares take in part of that weight.", "The empty d shell of Ba is projected on for the shares, and not for the counts.", "The d shell of Ba is wide enough to take in part of the neighbours' states, so its weight in the filled states can be too high.", "These states are calculated without spin–orbit coupling, which would split Ba 5p.", "The remaining notes are on the crystal's structure and ground state.", "The gap in r²SCAN is typically 20 to 30% too narrow, by our tests."], "structure": {"cell": {"a": 6.55, "b": 9.589, "c": 6.404, "beta": 90.83}, "sites": [["Li", "8j", 0.139, 0.3253, 0.1169], ["Ba", "2a", 0, 0, 0], ["Ba", "4h", 0, 0.191, 0.5], ["Si", "4i", 0.3993, 0, 0.324], ["N", "4i", 0.3325, 0, 0.6098], ["N", "8j", 0.182, 0.349, 0.8029]], "relaxed_in": "r²SCAN", "starting_structure": "a calculated one from the Open Quantum Materials Database"}, "values": {"filled_shells": {"Ba 5p": {"electrons_per_atom": 5.9, "centre_eV": -12.42, "lower_mark_eV": -14.0, "upper_mark_eV": -11.1}, "Si 3p": {"electrons_per_atom": 1.2, "centre_eV": -3.68, "lower_mark_eV": -6.4, "upper_mark_eV": -2.2}, "N 2p": {"electrons_per_atom": 4.7, "centre_eV": -1.98, "lower_mark_eV": -4.7, "upper_mark_eV": -0.5}}, "shares_within_0.3_eV_of_the_valence_band_top_percent": {"N 2p": 87, "Ba 5d": 7, "the rest": 6}, "shares_within_0.3_eV_of_the_conduction_band_bottom_percent": {"Ba 5d": 79, "N 2p": 7, "Si 3p": 3, "the rest": 11}, "shares_of_the_highest_filled_state_percent": {"N 2p": 90, "Ba 5d": 6, "the rest": 5}, "shares_of_the_lowest_empty_state_percent": {"Ba 5d": 83, "N 2p": 5, "Si 3p": 1, "the rest": 11}}, "ground_state": {"method": "r²SCAN", "program": "our DFT code", "energy_above_hull_meV_per_atom": 20, "magnetic_order": "none"}, "notes_on_the_results": {"notes": ["The highest energy at which Ba 5p holds most of the states is −11.37 eV, and the next band begins 5.05 eV above that."]}, "run_times": {"this_property": ["Our DFT code, r²SCAN single point with density of states, 2 runs (15 atoms, 100 k-points, 900-point k-mesh for the density of states): 11 to 40 s each on 16 vCPUs.", "Of these, the runs added for the analysis of the shells (methods run: r²SCAN) used 11 vCPU-minutes.", "Of these, the runs added for the analysis of the band edges (methods run: r²SCAN) used 2.9 vCPU-minutes.", "A calculation may also rest on runs that weren't added for it."]}}